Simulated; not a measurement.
{"formula": "Sc5CoPd4", "space_group": "P4/mmm", "property": "orbital make-up of the electronic states", "method": {"name": "r²SCAN, with Löwdin's projections of the states", "program": "our DFT code", "known_error": "In our tests on 61 crystals, our DFT code and VASP agreed within 0.05 eV on a centre and 1 point on a share nine times in ten, but another choice of orbitals often changes a share by 10 to 60% of itself, and typically moves a centre by 0.1 eV, or by 0.3 for an early metal's d and 0.7 for a metal's p."}, "notes": ["Our DFT code projects the states on free atoms' orbitals, made orthogonal by Löwdin's method, and our own script averages over energy, so counts and shares are approximate.", "A shell's centre is the mean energy of the middle 80% of its filled states, over all its element's atoms, and its marks are the means around their 10% and 90% points. Its count includes its share of the bonds, so a formally empty shell has one too.", "Energies are from the Fermi level, and states are counted down to −12 eV, or −17 for Sc 3d. A shell may have gaps between its marks, so its centre is a mean and needn't be a level. Weight in a distant band can pull a mark far out, and the centre too.", "Densities of states are of both spins, and are converged to about 5%, except beside narrow peaks and in dips. Those at the Fermi level are averaged over about 0.1 eV, so beside a steep edge they take in its tail.", "The rest of the states lies in shells that aren't named, such as most elements' outer s, or in no orbital, as between the atoms. Most metals' empty p shells aren't projected on, so their neighbours' counts and shares take in part of that weight.", "The d shell of Sc is wide enough to take in part of the neighbours' states, so its weight in the filled states and at the Fermi level can be too high.", "The remaining notes are on the crystal's structure and ground state.", "r²SCAN puts the magnetic metals Cr, Fe and Co too low in energy beside many of their compounds, so one that has been made can seem unstable, most of all where that element is among its competing phases.", "r²SCAN can give a metal moments that are too large, or that the real one lacks, and can choose the wrong order."], "caution": "The crystal's structure or ground state is in some doubt; see the notes after the results.", "structure": {"cell": {"a": 3.25, "c": 16.498}, "sites": [["Sc", "1a", 0, 0, 0], ["Sc", "2g", 0, 0, 0.2036], ["Sc", "2g", 0, 0, 0.4077], ["Co", "1d", 0.5, 0.5, 0.5], ["Pd", "2h", 0.5, 0.5, 0.1027], ["Pd", "2h", 0.5, 0.5, 0.3038]], "relaxed_in": "r²SCAN", "starting_structure": "a calculated one from the Alexandria database"}, "values": {"filled_shells": {"Sc 3d": {"electrons_per_atom": 1.8, "centre_eV": -2.29, "lower_mark_eV": -4.5, "upper_mark_eV": -0.3}, "Co 3d": {"electrons_per_atom": 7.9, "centre_eV": -2.03, "lower_mark_eV": -3.2, "upper_mark_eV": -1.1}, "Pd 4d": {"electrons_per_atom": 9.3, "centre_eV": -3.69, "lower_mark_eV": -4.6, "upper_mark_eV": -2.6}}, "states_at_the_fermi_level_per_eV_per_atom": 0.53, "mean_states_per_eV_per_atom_in_ranges_from_the_fermi_level": {"−1.5 to 0 eV": 0.62, "−0.3 to 0 eV": 0.56, "0 to 0.3 eV": 0.55, "0 to 1.5 eV": 1.02}, "shares_at_the_fermi_level_percent": {"Sc 3d": 53, "Pd 4d": 13, "Co 3d": 4, "the rest": 30}, "states_at_the_fermi_level_per_eV_per_atom_of_its_element": {"Sc 3d": 0.55, "Co 3d": 0.22, "Pd 4d": 0.17}}, "ground_state": {"method": "r²SCAN", "program": "our DFT code", "energy_above_hull_meV_per_atom": 7, "magnetic_order": "ferromagnetic", "kind_of_order_is_decided_in_this_method": false}, "notes_on_the_results": {"notes": ["Within 1.5 eV of the Fermi level the density of states, per eV and atom and averaged over about 0.1 eV, is highest (1.63) at +1.25 eV. Within 1.5 eV of the Fermi level it is lowest (0.37) at −0.80 eV.", "The remaining notes are on the crystal's structure and ground state.", "The magnetic order is undecided, since the lowest states are too close to rank with confidence."]}, "run_times": {"this_property": ["Our DFT code, r²SCAN single point with density of states (10 atoms, 363 k-points, 1,600-point k-mesh for the density of states, spin-polarised): 53 s on 16 vCPUs (AMD EPYC)."]}}